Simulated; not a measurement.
{"material": "amorphous Si₇₅B₂₅ oxide", "nominal_atomic_percent": {"B": 8.7, "O": 65.22, "Si": 26.09}, "how_its_cells_were_made": "The learned potential PET-MAD-S 1.6 cooled 6 melts of about 100 atoms (starting temperature 4200 to 4500 K) at 120 K/ps, with its pressure corrected to DFT's, to 45% of their starting temperature, and then to 300 K in a few ps. VASP, in r²SCAN+rVV10 without spin, then relaxed each glass's atoms and volume at 0 K. Springs kept the hot anions from pairing. So fast a quench leaves more disorder than a real glass has, and the composition may really crystallise or unmix.", "cell": "Number 2 of 6. One cell's values scatter about the glass's.", "atoms_in_the_cell": {"B": 10, "O": 67, "Si": 26}, "structure": {"method": "A learned potential's quench, last relaxed in r²SCAN+rVV10 by our DFT code.", "cubic_cell_side_angstrom": 11.515, "positions_angstrom": {"B": [[7.11, 7.17, 0.32], [9.09, 2.39, 3.47], [0.99, 1.42, 2.69], [6.44, 10.97, 0.21], [6.98, 3.69, 3.4], [10.85, 0.94, 4.57], [7.4, 4.86, 7.83], [5.88, 8.19, 9.87], [7.44, 4.98, 1.2], [3.44, 8.25, 10.32]], "O": [[1.58, 1.0, 6.76], [3.49, 11.05, 4.33], [8.45, 7.46, 0.35], [4.57, 8.3, 9.54], [11.06, 3.72, 0.16], [10.81, 8.3, 6.46], [7.38, 0.24, 11.17], [5.7, 6.57, 4.99], [3.1, 9.28, 11.16], [11.32, 11.06, 8.15], [7.9, 2.84, 3.94], [11.49, 9.23, 10.1], [8.43, 1.59, 9.18], [5.29, 10.72, 11.04], [1.45, 10.37, 2.47], [1.67, 7.26, 5.84], [2.39, 3.43, 7.49], [9.47, 8.03, 8.94], [2.44, 4.91, 5.4], [9.5, 7.42, 4.28], [1.44, 5.21, 1.03], [9.61, 1.33, 4.16], [0.49, 1.34, 3.96], [10.43, 9.3, 2.39], [2.34, 1.2, 2.57], [6.0, 4.14, 4.23], [1.3, 4.92, 9.94], [7.21, 4.99, 6.48], [0.94, 5.9, 3.54], [9.15, 9.68, 4.85], [10.54, 6.2, 1.78], [9.7, 3.01, 2.41], [9.46, 1.7, 0.14], [7.9, 5.93, 8.54], [2.59, 7.19, 10.24], [0.51, 7.09, 8.69], [10.64, 6.67, 10.81], [0.22, 1.64, 1.59], [6.21, 7.96, 11.18], [9.69, 11.05, 10.2], [3.02, 0.43, 11.4], [1.06, 7.82, 1.78], [6.93, 1.71, 6.73], [2.78, 5.89, 7.95], [4.46, 8.82, 5.26], [4.69, 4.64, 6.58], [5.29, 11.03, 6.43], [4.11, 1.71, 6.79], [1.36, 9.9, 6.44], [6.61, 6.05, 0.94], [6.82, 8.28, 8.88], [7.14, 3.71, 8.52], [1.89, 2.76, 11.18], [10.94, 0.12, 5.65], [0.64, 0.4, 10.45], [8.22, 7.87, 6.69], [6.08, 10.49, 4.0], [7.84, 8.79, 2.73], [5.37, 8.27, 2.86], [3.93, 10.61, 1.82], [8.66, 4.93, 0.56], [0.57, 8.79, 4.22], [2.68, 1.37, 9.06], [6.59, 10.48, 1.46], [5.81, 1.21, 8.73], [3.35, 6.89, 3.82], [7.03, 4.02, 2.07]], "Si": [[9.59, 6.29, 0.47], [3.09, 4.72, 6.87], [7.16, 2.1, 8.33], [8.74, 0.78, 10.56], [10.47, 2.52, 1.07], [4.81, 10.38, 5.02], [0.64, 6.26, 1.99], [10.9, 7.78, 9.64], [5.5, 0.96, 7.11], [8.1, 7.52, 8.27], [5.88, 5.06, 5.56], [2.82, 11.19, 2.85], [0.75, 8.56, 5.79], [2.08, 6.26, 4.62], [1.82, 6.26, 9.18], [3.83, 10.61, 0.19], [2.69, 1.86, 7.53], [11.21, 10.8, 9.74], [0.55, 11.29, 6.75], [6.41, 9.53, 2.74], [2.01, 1.28, 10.52], [9.39, 8.28, 5.69], [1.08, 4.16, 11.33], [9.26, 8.83, 3.43], [4.74, 7.61, 4.21], [0.52, 9.08, 2.66]]}}, "density": {"method": "The volume that VASP's r²SCAN+rVV10 gave after the learned potential's quench.", "known_error": "It was 4% from the measured density (root mean square) in 45 oxide glasses and dense films.", "g_per_cm3": 2.08}, "thermal_conductivity": {"method": "Calculated by the harmonic theory of Allen and Feldman, in r²SCAN+rVV10 without spin, by our plane-wave PAW DFT code. That relaxed the cell's atoms again at its volume, to 0.003 eV/Å, and found its force constants by perturbation theory, at 500 eV and Γ. They were interpolated to 4×4×4 wavevectors, with the long-ranged forces of the Born charges. A mode's diffusivity sums its couplings to the others by the heat flux, and we gave that sum's delta function a Gaussian's standard deviation of 1.6 meV, which is four spacings of the lower half of the modes. The modes have Bose–Einstein statistics, and the structure is frozen at every temperature. Anharmonicity, the long free paths of sound waves, any electrons' heat and a film's interfaces are left out.", "known_error": "It usually reads low, and it failed its check on films. For about 55 bulk oxide glasses at room temperature, it gave a median 0.8 of the measured value, and 0.65 to 1.1 for eight in ten. About a quarter of those were measured as diffusivities, which we multiplied by our own heat capacities. For 19 oxide and nitride films the median was 0.8 too, but that range was 0.5 to 1.6, and it predicted the changes between one laboratory's films no better than assuming none. In–Zn and In–Ga–Zn oxides read 0.45 to 0.75, and no oxide of Hf or Zr could be checked. Other temperatures are nearly unchecked, and the cold values can be much lower still, as Si₃N₄'s was at 100 K.", "at_300_k_w_per_m_k": 0.797, "along_x_y_and_z_at_300_k_w_per_m_k": [0.855, 0.794, 0.741], "by_temperature_w_per_m_k": {"100 K": 0.395, "150 K": 0.545, "200 K": 0.653, "250 K": 0.734, "300 K": 0.797, "400 K": 0.885, "500 K": 0.942, "600 K": 0.981}}, "dielectric_response": {"method": "Perturbation theory in r²SCAN+rVV10 by our DFT code, on a shifted 2×2×2 mesh, with the ions' part from the harmonic modes at Γ. One soft mode can dominate that part in a cell.", "known_error": "These weren't themselves checked against measurements. In 356 oxide cells both constants were a median 2% above those of a method in VASP, whose static constant erred by about 25% against measured oxides. That one was 1.6 to 1.8 times too high for five of nine films with much La or Zr, and only 0.4 to 0.6 of the four highest measured constants, those of Nb₂O₅, SrTa₂O₆, LaLuO₃ and a bismuth borate.", "electronic_dielectric_constant": 2.11, "static_dielectric_constant": 3.57, "mean_born_charges_e": {"B": 2.27, "O": -1.58, "Si": 3.19}}, "run_times": ["r²SCAN+rVV10 relaxation, perturbation theory with a field and Allen–Feldman sums in our DFT code (103 atoms): 453 s on 16 vCPUs (AMD EPYC)."]}